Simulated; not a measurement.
{"formula": "ZrFeIn5", "space_group": "P4/mmm", "property": "relaxed structure and formation energy", "method": {"name": "r²SCAN", "program": "dft", "known_error": "On magnetic metals in our tests, it missed measured formation enthalpies by 0.08 eV per atom and volumes by 2% on average. Its competing phases and elements may have used any of our builds. Put on one zero, their energies agreed within 0.13 meV per atom in nine of ten, but about one magnetic run in fifty ended in another state."}, "notes": ["A learned potential took the relaxation's first steps, and DFT finished it. No distortion of lower symmetry was looked for, except any that an order of spins or orbitals brings, so the crystal may be unstable against one.", "The hull is built from a list of measured and predicted phases of these elements, in the same method. Most of those were relaxed by a learned potential and then loosely by DFT, which in a few left the potential's cell as it was.", "In our tests the cohesive energies of 22 transition metals missed by 0.4 eV per atom on average, and a compound carries its elements' errors in proportion.", "The states at the Fermi level are averaged over about 0.1 eV.", "A label such as In1 counts that element's sites, in the structure's order.", "Our list of phases has no other structure of this formula, so none was compared.", "r²SCAN puts the magnetic metals Cr, Fe and Co too low in energy beside many of their compounds, so one that has been made can seem unstable, most of all where that element is among its competing phases. In our tests, the formation energies of CoSb, Co₂P, Zr₂Co, HfCo₂, FeGe, FeSi and Cr₃Si lay about 0.1 to 0.2 eV per atom above measured ones, but those of Pt's alloys with Cr or Fe (CrPt₃, FePt, FePt₃ and Fe₃Pt) lay about as far below.", "r²SCAN can give a metal moments that are too large, or that the real one lacks, and can choose the wrong order."], "values": {"formation_energy_eV_per_atom": -0.124, "energy_above_hull_meV_per_atom": 86, "cohesive_energy_eV_per_atom": 3.32, "band_gap_eV": 0.0, "states_at_fermi_level_per_eV_per_atom": 0.41, "unenhanced_sommerfeld_coefficient_mJ_per_K2_per_mol_of_atoms": 0.97, "density_g_per_cm3": 7.97, "volume_Å3_per_atom": 21.46, "magnetic_order": "antiferromagnetic", "kind_of_order_is_decided_in_this_method": true, "net_moment_μB_per_formula_unit": 0.0, "dimensions_of_bonding": 3, "is_polar": false, "nearest_neighbours_Å": {"Fe–In": 2.7, "In–In": 2.99, "Zr–In": 3.16}, "neighbours": {"Zr": "12 In (8 at 3.16 and 4 at 3.18 Å) [cuboctahedron]", "Fe": "8 In at 2.70 Å [cube]", "In1": "8 In at 3.16 Å and 4 Zr at 3.18 Å [cuboctahedron]", "In2": "2 Fe at 2.70 Å (113° apart), 7 In (1 at 2.99, 2 at 3.16 and 4 at 3.18 Å) and 2 Zr at 3.16 Å"}, "shortest_distances_of_other_pairs_Å": {"Zr–Fe": 3.72}, "lowest_mixture_of_other_formulas": [{"formula": "ZrIn6", "space_group": "P6_3/mmc", "share_of_atoms": 0.667, "formation_energy_eV_per_atom": -0.219, "structure_is_from": "our own calculations"}, {"formula": "ZrIn3", "space_group": "I4/mmm", "share_of_atoms": 0.191, "formation_energy_eV_per_atom": -0.335, "structure_is_from": "the Materials Project"}, {"formula": "Fe", "share_of_atoms": 0.143}], "energy_above_that_mixture_meV_per_atom": 86}, "structure": {"cell": {"a": 4.492, "c": 7.445}, "sites": [["Zr", "1a", 0, 0, 0], ["Fe", "1b", 0, 0, 0.5], ["In", "1c", 0.5, 0.5, 0], ["In", "4i", 0, 0.5, 0.2991]], "relaxed_in": "r²SCAN", "before_relaxation": {"source": "a guess, made by putting other elements into a known structure and scaling its cell", "space_group": "P4/mmm", "cell": {"a": 4.447, "c": 7.28}, "sites": [["Zr", "1a", 0, 0, 0], ["Fe", "1b", 0, 0, 0.5], ["In", "1c", 0.5, 0.5, 0], ["In", "4i", 0, 0.5, 0.3074]]}}, "notes_on_the_results": {"notes": ["The formation energy is relative to ω-Zr (lower in r²SCAN than its usual form), ferromagnetic bcc Fe and tetragonal In."]}, "run_times": {"relaxation_and_ground_state": ["The learned potential PET-OMat, first guess at the structure, which DFT may not use (7 atoms): 10 s on 4 vCPUs (AMD EPYC).", "r²SCAN single point, 14 runs: from 7 s (7 atoms, 216 k-points, light settings) to 39 s (14 atoms, 128 k-points, spin-polarised, light settings) on 4 vCPUs (AMD EPYC), summing to 4.7 min.", "r²SCAN single point, 2 runs (14 atoms, spin-polarised): 6 s (128 k-points, light settings) and 18 s (288 k-points) on 16 vCPUs (AMD EPYC).", "r²SCAN relaxation, 3 runs (spin-polarised): from 11 s (7 atoms, 256 k-points, 5 steps) to 18 s (14 atoms, 147 k-points, 4 steps) on 16 vCPUs (AMD EPYC), summing to 42 s.", "r²SCAN single point with band energies (14 atoms, 288 k-points, bands at 99 k-points, spin-polarised): 36 s on 16 vCPUs (AMD EPYC).", "Together these used 47 vCPU-minutes."]}}